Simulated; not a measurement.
{"formula": "BaCrC", "space_group": "P4/nmm", "property": "a calculation that gave no result", "of": {"calculation": "the spins' linear response", "settings": {"transition": "Néel", "functional": "r2SCAN"}}, "method": {"name": "the spins' linear response, for the crystal as relaxed in r²SCAN+rVV10", "program": "dft"}, "notes": ["The remaining notes are on the crystal's structure and ground state.", "r²SCAN puts the magnetic metals Cr, Fe and Co too low in energy beside many of their compounds, so one that has been made can seem unstable, most of all where that element is among its competing phases.", "r²SCAN+rVV10 can give a metal moments that are too large, or that the real one lacks, and can choose the wrong order."], "structure": {"origin_choice": 2, "cell": {"a": 3.739, "c": 9.508}, "sites": [["Ba", "2c", 0.25, 0.25, 0.2908], ["Cr", "2a", 0.75, 0.25, 0], ["C", "2c", 0.25, 0.25, 0.9188]], "relaxed_in": "r²SCAN+rVV10", "starting_structure": "a guess, made by putting other elements into a known structure and scaling its cell"}, "ground_state": {"method": "r²SCAN+rVV10", "program": "dft", "energy_above_hull_meV_per_atom": 111, "magnetic_order": "antiferromagnetic"}, "notes_on_the_results": {"notes": ["The calculation in r²SCAN gave no ordering temperature. The response couldn't be completed, as happens where a moment dies on the finer mesh or the state is unstable, so there are no values."]}, "run_times": {"this_calculation": ["r²SCAN single point (12 atoms, 50 k-points, spin-polarised, light settings): 9 s on 4 vCPUs (AMD EPYC).", "r²SCAN single point with exchange couplings, stopped by an error (12 atoms, 507 k-points, spin-polarised): 3.0 min on 16 vCPUs (Intel Xeon).", "Together these used 49 vCPU-minutes."]}}